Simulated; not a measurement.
{"material": "amorphous SiO₂/largely crystalline HfO₂ with an oxide layer of 75% Lu and 25% Nb", "family": "dipole layers between amorphous silica and largely crystalline hafnia", "design": {"dopant": "Lu", "codopant": "Nb", "share": 25}, "added_cations_1e14_per_cm2": {"Lu": 5.44, "Nb": 1.81}, "method": "Learned potentials made this structure. NEP89 quenched the two films, and PET-MAD relaxed them, and then, with every mass set to 25 u, melted the middle of the stack at 5000 K, held it at 3200 K for 4.5 ps, cooled it to 1400 K in 9 ps and then to 100 K, and relaxed it. r²SCAN at 500 eV (PAW, Γ point, dipole correction) then relaxed it for up to 12 steps, towards 0.12 eV/Å. Atoms tagged 0 stayed where the potentials put them, and those tagged 2 moved as one body. The undoped stacks' and crystalline oxides' values were calculated beforehand in the DFT code, with the same PAW files. A threshold shift is the vacuum step of a blank, which is the same stack with a layer of HfO₂, less this stack's.", "check_against_measurements": "This method missed its check: for six elements, differences between mean shifts were 0.32 V off, where 0.25 was allowed and predicting no change gives 0.44. That supports a large change's direction, and not its size. The other quantities are unchecked. No measured shift was compared for Lu. No measured shift was compared for Nb.", "limits": "There is no silicon channel, gate metal or fixed charge, and the layer was put at the interface by hand. The potentials have no explicit long-range electrostatics. PET-MAD's energies favour large dipoles more than r²SCAN's do, so it probably exaggerates differences between layers. The slab's free faces can set its gap. The melt's height is fixed by an assumed volume for each oxide, which the added thickness mostly repeats.", "note": "This is one small glass. Its step scatters from glass to glass by 0.6 to 1.2 V, depending on the layer, so only the mean of many is a prediction. A state's shares are as the DFT code divides it among the atoms, and another division would give other shares.", "zero_of_the_shifts": "The blank only adds HfO₂ to HfO₂, which should shift nothing, yet its vacuum step lies 0.26 ± 0.05 V from that of the stack with no layer, for an unknown cause. So the zero of these shifts is unsure by about that much, and those from the blank were mostly more negative than the measured ones. This layer's mean shift is negative from the blank and positive from the stack with no layer, so the calculation doesn't show which way it moves a threshold.", "threshold_shift_of_all_cells_V": {"mean": -0.088, "standard_error": 0.078, "cells": 126, "mean_from_the_stack_with_no_layer": 0.186}, "r2SCAN": {"vacuum_step_hafnia_less_silica_eV": -0.144, "slab_gap_eV": 3.184, "highest_filled_state_shares": {"O": 0.92, "Si": 0.0, "Hf": 0.03, "Lu": 0.05, "Nb": 0.0}, "lowest_empty_state_shares": {"O": 0.57, "Si": 0.42, "Hf": 0.0, "Lu": 0.01, "Nb": 0.0}, "threshold_shift_V": -1.855, "largest_force_left_eV_per_angstrom": 0.314, "dopants": {"Lu": {"effective_coordination_number": 5.46, "oxygen_bond_angstrom": 2.198, "share_of_its_oxygens_on_Si": 0.3, "share_of_its_oxygens_on_Hf": 0.67}, "Nb": {"effective_coordination_number": 5.44, "oxygen_bond_angstrom": 1.96, "share_of_its_oxygens_on_Si": 0.18, "share_of_its_oxygens_on_Hf": 0.55}}, "Si_O_Si_bridges": 43, "oxygens_on_one_Si": 9, "O_O_bonds": 0}, "HSE06_on_that_structure": {"vacuum_step_hafnia_less_silica_eV": -0.219, "slab_gap_eV": 4.261}, "structure_from_the_learned_potentials": {"cell_angstrom": [10.5, 10.5, 29.0], "elements": "O O O O Si O O Si O O O Si O O Si O O Si O O O O O O O O O O Si O Si O Si O O Si O Si O O O O Si O Si O O Si O O Si Si Si O O Si O O O O O Si Si O Si Si O Si Si Si O O O O O O O O O O O Hf Hf O Hf Hf O O O O O O O O O O O O O Hf O Hf O Hf O O O Hf O O O O Hf O O O O O Hf O Hf O Hf Hf Hf Hf Hf Hf Hf Hf O O O Hf Hf O O Hf O O O Hf O Hf O O O O Lu Lu O Nb O O Lu O O Lu O Lu O O O Lu Nb O", "tags": "1011110101001111001100110100100110001000100101010101011100000001010010011121111122212121112221212222221212111222111122121121111121221222222211121111111111111111111111", "positions_angstrom": [[1.378, 1.106, 10.28], [8.316, 8.392, 5.319], [6.85, 3.807, 14.064], [2.771, 2.317, 13.798], [1.215, 2.898, 13.718], [9.372, 4.787, 12.155], [6.318, 6.711, 5.14], [4.187, 3.481, 10.083], [1.421, 1.264, 5.394], [6.563, 0.882, 10.124], [6.534, 1.057, 5.819], [5.37, 5.598, 5.832], [4.444, 9.772, 10.16], [4.297, 4.771, 9.184], [8.789, 9.092, 11.336], [0.368, 2.666, 12.315], [9.181, 1.003, 5.46], [1.27, 0.757, 8.691], [7.826, 10.158, 12.073], [8.224, 8.932, 9.817], [0.269, 9.429, 5.595], [5.67, 9.144, 5.627], [8.92, 7.631, 12.024], [3.445, 7.398, 9.147], [2.613, 5.385, 7.435], [7.097, 5.861, 12.33], [7.86, 4.992, 7.996], [8.038, 2.604, 7.177], [6.738, 5.403, 13.892], [3.978, 0.631, 5.595], [2.709, 4.539, 6.051], [8.82, 6.086, 9.995], [3.619, 8.403, 10.454], [3.137, 3.019, 6.348], [5.168, 0.045, 7.892], [8.206, 8.943, 8.219], [1.147, 9.616, 9.035], [0.126, 0.5, 5.978], [1.202, 4.577, 5.459], [2.591, 0.856, 7.764], [3.881, 3.716, 11.564], [9.595, 8.329, 7.641], [6.825, 8.054, 5.902], [4.268, 7.419, 11.559], [2.78, 1.459, 6.263], [4.394, 2.038, 9.464], [8.992, 4.563, 5.657], [8.554, 6.094, 11.621], [10.44, 6.802, 5.666], [6.038, 1.564, 12.633], [10.389, 5.257, 6.139], [1.136, 9.922, 10.617], [3.793, 6.082, 8.276], [10.272, 9.748, 11.406], [9.718, 3.684, 9.835], [7.198, 1.114, 11.646], [3.939, 5.173, 5.163], [8.042, 10.459, 7.654], [7.034, 8.044, 7.53], [0.086, 0.824, 7.59], [4.993, 6.322, 7.233], [9.786, 8.22, 6.025], [7.77, 4.099, 6.647], [4.983, 8.468, 14.079], [9.235, 4.966, 8.866], [5.161, 0.53, 9.425], [6.305, 4.276, 5.988], [5.329, 0.082, 6.269], [9.612, 3.316, 11.467], [7.97, 1.132, 6.542], [10.423, 5.112, 7.774], [2.285, 8.961, 11.223], [0.878, 9.562, 15.418], [7.133, 3.482, 19.922], [5.69, 7.104, 23.806], [1.774, 0.029, 19.906], [4.7, 5.361, 18.228], [9.707, 3.465, 20.147], [6.982, 10.474, 19.398], [0.743, 2.045, 15.111], [8.453, 1.852, 22.043], [1.733, 8.849, 23.432], [4.319, 0.1, 22.333], [2.423, 3.592, 16.729], [9.567, 3.602, 22.332], [6.113, 5.309, 19.715], [5.731, 5.347, 21.85], [10.102, 7.221, 20.101], [9.828, 9.605, 17.824], [3.532, 7.351, 16.344], [8.132, 7.098, 23.858], [2.88, 0.1, 23.856], [3.204, 5.351, 22.044], [1.7, 1.149, 17.642], [0.44, 7.102, 23.804], [4.473, 7.143, 20.199], [5.69, 3.6, 23.807], [0.483, 8.848, 21.847], [2.881, 3.6, 23.86], [1.732, 5.35, 23.432], [8.132, 0.099, 23.856], [6.985, 8.849, 23.433], [1.071, 4.413, 14.17], [1.733, 1.848, 23.432], [4.549, 0.147, 20.184], [0.481, 5.351, 21.846], [7.106, 2.084, 17.885], [0.309, 9.028, 19.593], [7.066, 7.083, 19.859], [3.204, 1.851, 22.043], [8.455, 8.849, 22.043], [8.452, 5.351, 22.042], [1.568, 7.828, 15.856], [7.331, 5.103, 18.066], [0.068, 6.582, 16.113], [4.87, 2.479, 15.446], [8.132, 3.602, 23.86], [5.731, 1.842, 21.85], [3.074, 1.848, 15.884], [0.48, 1.841, 21.848], [3.235, 10.478, 18.502], [2.294, 7.303, 13.995], [6.984, 1.848, 23.434], [6.02, 8.713, 19.815], [0.096, 0.552, 16.438], [3.519, 7.063, 18.351], [0.547, 1.732, 19.688], [3.298, 3.835, 18.54], [4.318, 3.601, 22.336], [5.831, 1.833, 19.624], [2.881, 7.1, 23.857], [5.732, 8.848, 21.849], [9.751, 0.133, 20.261], [9.569, 0.101, 22.331], [6.984, 5.35, 23.434], [3.204, 8.85, 22.043], [0.44, 3.602, 23.802], [4.319, 7.102, 22.333], [5.691, 0.101, 23.805], [0.44, 0.1, 23.804], [7.23, 8.399, 17.305], [7.822, 10.318, 17.524], [4.202, 1.888, 18.252], [9.569, 7.101, 22.331], [4.623, 3.592, 20.181], [2.167, 5.653, 18.586], [1.928, 8.497, 18.231], [7.381, 6.299, 15.037], [5.212, 9.017, 16.142], [8.374, 6.539, 16.873], [8.702, 3.606, 16.342], [4.027, 7.129, 13.432], [1.801, 3.321, 19.718], [9.833, 4.976, 18.026], [0.479, 5.26, 19.736], [8.729, 0.753, 15.89], [3.545, 10.417, 16.38], [0.331, 4.325, 16.131], [9.822, 1.972, 18.077], [7.102, 2.245, 15.668], [5.022, 5.524, 13.826], [4.661, 8.88, 18.281], [6.341, 0.205, 16.245], [4.843, 3.092, 13.407], [8.511, 3.512, 18.393], [8.395, 2.235, 11.559]]}, "structure_after_r2SCAN": {"cell_angstrom": [10.5, 10.5, 29.0], "elements": "O O O O Si O O Si O O O Si O O Si O O Si O O O O O O O O O O Si O Si O Si O O Si O Si O O O O Si O Si O O Si O O Si Si Si O O Si O O O O O Si Si O Si Si O Si Si Si O O O O O O O O O O O Hf Hf O Hf Hf O O O O O O O O O O O O O Hf O Hf O Hf O O O Hf O O O O Hf O O O O O Hf O Hf O Hf Hf Hf Hf Hf Hf Hf Hf O O O Hf Hf O O Hf O O O Hf O Hf O O O O Lu Lu O Nb O O Lu O O Lu O Lu O O O Lu Nb O", "tags": "1011110101001111001100110100100110001000100101010101011100000001010010011121111122212121112221212222221212111222111122121121111121221222222211121111111111111111111111", "positions_angstrom": [[1.415, 1.115, 10.264], [8.316, 8.392, 5.319], [6.824, 4.002, 13.869], [2.763, 2.314, 13.562], [1.253, 2.967, 13.451], [9.275, 4.788, 12.104], [6.318, 6.711, 5.14], [4.145, 3.454, 9.991], [1.421, 1.264, 5.394], [6.49, 0.884, 10.198], [6.534, 1.057, 5.819], [5.37, 5.598, 5.832], [4.449, 9.705, 10.151], [4.34, 4.734, 9.098], [8.798, 9.128, 11.339], [0.364, 2.703, 12.098], [9.181, 1.003, 5.46], [1.27, 0.757, 8.691], [7.807, 10.16, 12.09], [8.224, 8.957, 9.816], [0.269, 9.429, 5.595], [5.67, 9.144, 5.627], [9.0, 7.662, 11.993], [3.426, 7.388, 9.137], [2.613, 5.385, 7.435], [7.055, 6.045, 12.229], [7.86, 4.992, 7.996], [8.038, 2.604, 7.177], [6.644, 5.594, 13.782], [3.978, 0.631, 5.595], [2.709, 4.539, 6.051], [8.854, 6.12, 9.961], [3.598, 8.348, 10.49], [3.137, 3.019, 6.348], [5.168, 0.045, 7.892], [8.206, 8.943, 8.219], [1.112, 9.626, 9.033], [0.126, 0.5, 5.978], [1.202, 4.577, 5.459], [2.591, 0.856, 7.764], [3.785, 3.722, 11.448], [9.595, 8.329, 7.641], [6.825, 8.054, 5.902], [4.134, 7.312, 11.586], [2.78, 1.459, 6.263], [4.365, 1.996, 9.426], [8.992, 4.563, 5.657], [8.544, 6.152, 11.578], [10.44, 6.802, 5.666], [6.122, 1.637, 12.769], [10.389, 5.257, 6.139], [1.132, 9.946, 10.617], [3.793, 6.082, 8.276], [10.254, 9.834, 11.388], [9.666, 3.67, 9.776], [7.178, 1.119, 11.691], [3.939, 5.173, 5.163], [8.042, 10.459, 7.654], [7.034, 8.044, 7.53], [0.086, 0.824, 7.59], [4.993, 6.322, 7.233], [9.786, 8.22, 6.025], [7.77, 4.099, 6.647], [4.795, 8.708, 13.774], [9.235, 4.966, 8.866], [5.129, 0.489, 9.441], [6.305, 4.276, 5.988], [5.329, 0.082, 6.269], [9.546, 3.334, 11.397], [7.97, 1.132, 6.542], [10.423, 5.112, 7.774], [2.276, 8.998, 11.207], [0.784, 9.689, 14.964], [6.982, 3.507, 19.506], [5.538, 7.094, 23.353], [1.628, -0.002, 19.494], [4.609, 5.348, 17.741], [9.56, 3.455, 19.674], [6.848, 10.582, 19.106], [0.623, 2.172, 14.78], [8.3, 1.842, 21.591], [1.58, 8.839, 22.979], [4.167, 0.091, 21.88], [2.274, 3.627, 16.366], [9.414, 3.593, 21.88], [5.972, 5.326, 19.3], [5.579, 5.337, 21.397], [9.957, 7.212, 19.598], [9.736, 9.531, 17.349], [3.476, 7.334, 15.789], [7.98, 7.089, 23.406], [2.728, 0.09, 23.404], [3.051, 5.341, 21.592], [1.553, 1.166, 17.269], [0.287, 7.092, 23.351], [4.387, 7.114, 19.715], [5.538, 3.59, 23.355], [0.33, 8.839, 21.394], [2.728, 3.59, 23.407], [1.58, 5.34, 22.979], [7.979, 0.09, 23.404], [6.832, 8.839, 22.981], [1.185, 4.509, 13.825], [1.58, 1.838, 22.98], [4.39, 0.164, 19.734], [0.328, 5.341, 21.393], [6.973, 2.13, 17.488], [0.19, 9.011, 19.131], [6.979, 7.059, 19.496], [3.051, 1.842, 21.591], [8.302, 8.84, 21.59], [8.3, 5.341, 21.589], [1.392, 7.978, 15.55], [7.256, 5.15, 17.679], [-0.074, 6.701, 15.77], [4.826, 2.575, 15.245], [7.979, 3.592, 23.407], [5.578, 1.832, 21.398], [3.054, 1.87, 15.637], [0.328, 1.831, 21.395], [3.101, 10.457, 18.115], [2.019, 7.461, 13.67], [6.831, 1.838, 22.982], [5.97, 8.718, 19.331], [-0.014, 0.637, 15.988], [3.478, 7.042, 17.85], [0.404, 1.705, 19.252], [3.155, 3.869, 18.149], [4.165, 3.592, 21.884], [5.679, 1.857, 19.207], [2.728, 7.09, 23.405], [5.579, 8.838, 21.397], [9.601, 0.082, 19.793], [9.417, 0.091, 21.878], [6.831, 5.34, 22.982], [3.051, 8.84, 21.59], [0.288, 3.592, 23.349], [4.166, 7.092, 21.881], [5.538, 0.091, 23.353], [0.287, 0.091, 23.351], [7.089, 8.569, 17.255], [7.816, 10.525, 17.278], [4.025, 1.911, 17.82], [9.417, 7.091, 21.878], [4.472, 3.62, 19.75], [2.087, 5.71, 18.21], [1.841, 8.491, 17.726], [7.244, 6.534, 14.931], [5.227, 9.095, 15.822], [8.344, 6.759, 16.76], [8.667, 3.539, 15.981], [3.834, 7.226, 13.518], [1.637, 3.321, 19.28], [9.735, 5.008, 17.608], [0.384, 5.252, 19.307], [8.631, 0.747, 15.449], [3.469, 10.414, 16.013], [0.222, 4.426, 15.725], [9.549, 1.776, 17.732], [7.054, 2.235, 15.222], [4.944, 5.623, 13.743], [4.518, 8.874, 17.873], [6.308, 0.263, 15.968], [4.8, 3.282, 13.28], [8.373, 3.547, 17.985], [8.354, 2.239, 11.506]]}, "run_times": ["melt and quench of 2 cells with the learned potential PET-MAD, 64 runs (166 atoms): 3,004 to 6,030 s each on 4 vCPUs (AMD EPYC).", "r²SCAN relaxation, 127 runs (166 atoms): 113 to 1,209 s each on 16 vCPUs (AMD EPYC, Intel Xeon).", "HSE06 single point, 4 runs (166 atoms): 428 to 587 s each on 16 vCPUs (AMD EPYC)."]}